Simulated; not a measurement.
{"formula": "Sr4ScMoO8", "space_group": "P2/m", "property": "a calculation that gave no result", "of": {"calculation": "magnetocrystalline anisotropy", "settings": {"functional": "r2SCAN", "self-consistent": false}}, "method": {"name": "magnetocrystalline anisotropy, for the crystal as relaxed in r²SCAN+U (U = 2.7 eV on Mo)", "program": "dft"}, "notes": ["The remaining notes are on the crystal's structure and ground state.", "The gap in r²SCAN+U may be too narrow, but a U on Mo or W can also open a gap in a crystal that is really a metal.", "r²SCAN+U can choose the wrong magnetic order, or give one to a crystal that really has none.", "A U can give moments to a compound with one d electron that really has none, as it does the metal SrVO₃, and VO₂, whose ions really pair.", "With a U, an order of the d orbitals can distort a crystal far more than it really does."], "caution": "The crystal's structure or ground state is in some doubt; see the notes after the results.", "structure": {"cell": {"a": 5.594, "b": 5.672, "c": 6.946, "beta": 113.46}, "sites": [["Sr", "2m", 0.3542, 0, 0.7046], ["Sr", "2n", 0.1491, 0.5, 0.2939], ["Sc", "1a", 0, 0, 0], ["Mo", "1e", 0.5, 0.5, 0], ["O", "2m", 0.1695, 0, 0.3297], ["O", "2n", 0.3419, 0.5, 0.6805], ["O", "4o", 0.2574, 0.2566, 0.9963]], "relaxed_in": "r²SCAN+U (U = 2.7 eV on Mo)", "starting_structure": "a guess, made by putting other elements into another crystal's structure, and relaxing or resizing it with learned potentials"}, "ground_state": {"method": "r²SCAN+U", "program": "dft", "energy_above_hull_meV_per_atom": 7, "magnetic_order": "antiferromagnetic", "kind_of_order_is_decided_in_this_method": false}, "notes_on_the_results": {"notes": ["The anisotropy is not settled, since r²SCAN loses the gap that the crystal has in its ground state; and since the spins' response to spin–orbit coupling could not be solved in second variation. The finest k-mesh has 120 points, with a smearing of 0.1 eV.", "The remaining notes are on the crystal's structure and ground state.", "The crystal's structure is within 0.1 Å of space group Cmmm.", "The crystal's relaxation began in space group Cmmm with 14 atoms in the primitive cell, and didn't keep that symmetry.", "The magnetic order is undecided, since the lowest states are too close to rank with confidence.", "The gap depends on the order: in r²SCAN+U and on the same k-points, another state, with a net moment of 1.0 μB per formula unit, has a gap that is 0.11 eV narrower."]}, "run_times": {"this_calculation": ["r²SCAN single point with force-theorem magnetic anisotropy, stopped by an error (28 atoms, 50 k-points, spin-polarised): 92 s on 16 vCPUs (AMD EPYC).", "r²SCAN single point, 2 runs (28 atoms, spin-polarised): 48 s (50 k-points) and 1.9 min (120 k-points) on 16 vCPUs (AMD EPYC).", "pymatgen, Ewald sums of magnetic dipoles: 1 s on 4 vCPUs (AMD EPYC).", "Together these used 68 vCPU-minutes."]}}